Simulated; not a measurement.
{"material": "LuRu", "structure_type": "space group Pm-3m", "space_group": "Pm-3m (221)", "method": "Plane-wave PAW DFT, on a perfect, fully ordered crystal. r²SCAN, PBEsol and RPBE each relaxed it at 0 K within its space group, and searched its primitive cell for a lower electronic or magnetic state. Each keeps its own lattice. The main method is r²SCAN, whose lattice and moments any further method takes, with no such search. Spin–orbit coupling is left out unless it's named. The linearised Boltzmann equation was solved with harmonic phonons and their couplings from density-functional perturbation theory. It leaves out thermal expansion, anharmonicity, defects, and scattering by other electrons or by spins. A mean resistivity is that of the mean conductivity. A mean free path is the Fermi surface's ρλ over the resistivity, unless it's weighted by the current.", "lab_check": "This method missed its lab check. At room temperature the main method differed from the measured phonon-limited resistivities of 10 compounds by a factor of 1.6 on average (7 too low). Studies of one compound can differ by 70%. It differed from 16 less certain values, most of which include defects' resistance, by a factor of 1.9 on average (15 too low).", "conventional_cell_by_method": {"r²SCAN": {"a_A": 3.3123}, "PBEsol": {"a_A": 3.2857}, "RPBE": {"a_A": 3.3707}}, "primitive_cell_in_r²SCAN": {"vectors_A": [[3.3123, 0.0, 0.0], [0.0, 3.3123, 0.0], [0.0, 0.0, 3.3123]], "fractional_sites": [["Lu", 0.0, 0.0, 0.0], ["Ru", 0.5, 0.5, 0.5]]}, "by_method": {"r²SCAN": {"resistivity_uohm_cm": {"295 K": 6.94, "373 K": 8.85, "673 K": 15.7}, "at_295_K": {"mean_free_path_nm": 10.1, "current_weighted_mean_free_path_nm": 11.7}, "on_the_0_K_Fermi_surface": {"electron_phonon_coupling": 0.361, "transport_coupling": 0.337, "log_mean_phonon_meV": 12.9, "squared_plasma_energy_eV2": 53.7}}, "PBEsol": {"resistivity_uohm_cm": {"295 K": 9.14, "373 K": 11.4, "673 K": 18.6}, "at_295_K": {"mean_free_path_nm": 7.12, "current_weighted_mean_free_path_nm": 9.08}, "on_the_0_K_Fermi_surface": {"electron_phonon_coupling": 0.435, "transport_coupling": 0.438, "log_mean_phonon_meV": 13.5, "squared_plasma_energy_eV2": 52.6}}, "RPBE": {"resistivity_uohm_cm": {"295 K": 9.64, "373 K": 12.0, "673 K": 19.7}, "at_295_K": {"mean_free_path_nm": 7.14, "current_weighted_mean_free_path_nm": 8.91}, "on_the_0_K_Fermi_surface": {"electron_phonon_coupling": 0.412, "transport_coupling": 0.408, "log_mean_phonon_meV": 12.4, "squared_plasma_energy_eV2": 47.2}}, "r²SCAN with spin–orbit coupling": {"resistivity_uohm_cm": {"295 K": 7.59, "373 K": 9.68, "673 K": 17.0}, "at_295_K": {"mean_free_path_nm": 9.23, "current_weighted_mean_free_path_nm": 10.9}, "on_the_0_K_Fermi_surface": {"electron_phonon_coupling": 0.384, "transport_coupling": 0.358, "log_mean_phonon_meV": 13.0, "squared_plasma_energy_eV2": 52.5}}}, "mean_resistivity_at_295_K": {"range_across_methods_as_percent_of_their_mean": 32.0, "over_copper's_in_the_same_functional": {"r²SCAN": 4.19, "PBEsol": 5.64, "RPBE": 5.17, "r²SCAN with spin–orbit coupling": 4.58}}, "convergence_in_r²SCAN_at_295_K": {"meshes": {"electrons": [16, 16, 16], "phonons": [4, 4, 4], "scattering": [16, 16, 16]}, "compared_with": {"electrons": [24, 24, 24], "phonons": [6, 6, 6], "scattering": [24, 24, 24]}, "largest_change_of_the_resistivity_along_an_axis_percent": -0.5}, "run_times": ["r²SCAN relaxation of the crystal, with a search for lower electronic states, in the DFT code (2 atoms): 33 s on 32 vCPUs (AMD EPYC 9755).", "PBEsol relaxation of the crystal, with a search for lower electronic states, in the DFT code (2 atoms): 12 s on 32 vCPUs (AMD EPYC).", "RPBE relaxation of the crystal, with a search for lower electronic states, in the DFT code (2 atoms): 13 s on 32 vCPUs (AMD EPYC).", "r²SCAN phonons and phonon-limited resistivity, in the DFT code, 3 runs (2 atoms): 81 to 403 s each on 32 vCPUs (AMD EPYC, Intel Xeon).", "PBEsol phonons and phonon-limited resistivity, in the DFT code, 2 runs (2 atoms): 75 to 130 s each on 32 vCPUs (AMD EPYC, AMD EPYC 9755).", "RPBE phonons and phonon-limited resistivity, in the DFT code, 2 runs (2 atoms): 88 to 247 s each on 32 vCPUs (Intel Xeon).", "r²SCAN with spin–orbit coupling phonons and phonon-limited resistivity, in the DFT code, 2 runs (2 atoms): 360 to 404 s each on 32 vCPUs (AMD EPYC, Intel Xeon)."]}